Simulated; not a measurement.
{"formula": "TiRhPtIn", "space_group": "I-4m2", "property": "surface energy and work function", "of": {"face": "(0 0 1)", "terminations": ["TiIn, with RhPt at 1.87 Å beneath it as cut", "RhPt, with TiIn at 1.87 Å beneath it as cut"]}, "method": {"name": "r²SCAN on a slab", "program": "dft", "known_error": "In our r²SCAN tests, work functions were 0.2 eV too low on average and up to 0.7 (37 faces of 16 crystals), and five elements' mean surface energies within 21% of measurement; compounds' are untested."}, "notes": ["The surface stress is rough: in our test on one face of a metal, it went from 0.8 to 1.9 N/m with the mesh and the thickness.", "The cut breaks 11.8 Pt–In (2.78 Å), 11.8 Rh–In (2.78 Å), 11.8 Ti–Pt (2.78 Å) and 11.8 Ti–Rh (2.78 Å) bonds per nm², for the two new faces together.", "The slab's two sides differ, so its energy and stress are their means, and any pair of numbers is in the order of the terminations.", "The slab is bare and stoichiometric. A learned potential (PET-OMat) chose its cut and starting positions, from which r²SCAN relaxed it, with its middle held. A reconstruction may have been missed, and no other thickness was tried.", "The values leave out spin–orbit coupling."], "structure": {"cell": {"a": 4.113, "c": 7.495}, "sites": [["Ti", "2a", 0, 0, 0], ["Rh", "2c", 0, 0.5, 0.25], ["Pt", "2d", 0, 0.5, 0.75], ["In", "2b", 0, 0, 0.5]], "relaxed_in": "r²SCAN", "starting_structure": "a calculated one from the Alexandria database", "slab": {"atoms": 16, "thickness_A": 15.0, "surface_cell": {"a": 4.11, "b": 4.11, "gamma": 90.0}}}, "values": {"mean_surface_energy_J_per_m2": 2.04, "work_function_eV": [4.08, 4.61], "mean_tensile_surface_stress_averaged_over_directions_N_per_m": 1.5, "outer_atoms_move_out_from_slab_middle_A": [{"In": 0.22, "Ti": -0.2}, {"Rh": -0.17, "Pt": -0.14}]}, "ground_state": {"method": "r²SCAN", "program": "dft", "energy_above_hull_meV_per_atom": 25, "magnetic_order": "none"}, "notes_on_the_results": {"notes": ["Another cut of this face gives 1.89 J/m²."]}, "run_times": {"this_property": ["The learned potential PET-OMat, first guess at the structure, which DFT may not use (4 atoms): 7 s on 4 vCPUs (AMD EPYC).", "The learned potential PET-OMat, screening and relaxations of candidate slabs, 3 runs (at most 112 atoms): from 25 s (1 face) to 1.7 min (13 faces) on 16 vCPUs (AMD EPYC), summing to 2.8 min.", "r²SCAN relaxation in a fixed cell, 5 runs (cell with vacuum): from 22 s (16 atoms, 81 k-points, 5 steps) to 95 s (32 atoms, 40 k-points, 9 steps) on 16 vCPUs, summing to 4.3 min.", "r²SCAN single point, 7 runs: from 16 s (8 atoms, 1,800 k-points) to 2.0 min (32 atoms, 96 k-points, cell with vacuum) on 16 vCPUs, summing to 5.8 min.", "r²SCAN single point, 3 runs (4 atoms): from 1.9 min (3,528 k-points) to 3.3 min (3,480 k-points) on 4 vCPUs (Intel Xeon), summing to 7.1 min.", "Together these used 3.9 vCPU-hours.", "These runs were for 5 cuts of its faces together."]}}